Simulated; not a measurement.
{"formula": "MnTiV2O6", "space_group": "P1", "property": "electric field gradients and quadrupole couplings", "method": {"name": "r²SCAN+U (U = 1.7 eV on Mn, 1.4 eV on Ti and 1 eV on V)", "program": "dft", "known_error": "In our tests on 74 crystals, none a known magnet or with a U, 83 quadrupole couplings lay typically 10% from the measured ones, but small ones can be far off, and in four salts with nearly degenerate d orbitals Fe's Mössbauer splittings were mostly 1.6 to 3 times too large."}, "notes": ["The gradients are for atoms at rest. Vzz is the tensor's principal value of largest size. A coupling is the size of eQVzz/h, for the isotope's tabulated quadrupole moment Q (Stone, IAEA, INDC(NDS)-0833, 2021). A site's number counts its element's sites in the structure's order.", "The gradients are those of the magnetic state, whose order, uneven filling of the orbitals or slight distortion can give a site a gradient or an asymmetry that the structure's symmetry forbids. Where it makes a site's atoms differ, the largest is given. An NQR line leaves out the hyperfine field of that order, which would split it.", "The remaining notes are on the crystal's structure and ground state.", "In our tests on oxides, the gap in r²SCAN with a U missed measured ones by 0.5 eV on average, and was about as often too wide as too narrow.", "r²SCAN+U can choose the wrong magnetic order, or give one to a crystal that really has none.", "With a U, an order of the d orbitals can distort a crystal far more than it really does."], "caution": "Some of these results are doubtful; see the notes after them.", "values": {"sites": {"Mn": {"Vzz_1e21_V_per_m2": 3.59, "asymmetry": 0.09, "isotope": "55Mn", "quadrupole_coupling_size_MHz": 28.6, "highest_NQR_line_MHz": 8.57}, "Ti": {"Vzz_1e21_V_per_m2": 2.75, "asymmetry": 0.15, "isotope": "49Ti", "quadrupole_coupling_size_MHz": 16.4, "highest_NQR_line_MHz": 3.51}, "V1": {"Vzz_1e21_V_per_m2": -7.01, "asymmetry": 0.52, "Vzz_axis": "at 75° to its shortest bond (to O)", "isotope": "51V", "quadrupole_coupling_size_MHz": 8.82, "highest_NQR_line_MHz": 1.84}, "V2": {"Vzz_1e21_V_per_m2": -7.47, "asymmetry": 0.23, "Vzz_axis": "towards a neighbouring O", "isotope": "51V", "quadrupole_coupling_size_MHz": 9.39, "highest_NQR_line_MHz": 2.0}, "O1": {"Vzz_1e21_V_per_m2": -3.44, "asymmetry": 0.41, "isotope": "17O", "quadrupole_coupling_size_MHz": 2.13, "highest_NQR_line_MHz": 0.619}, "O2": {"Vzz_1e21_V_per_m2": -2.72, "asymmetry": 0.71, "isotope": "17O", "quadrupole_coupling_size_MHz": 1.68, "highest_NQR_line_MHz": 0.467}, "O3": {"Vzz_1e21_V_per_m2": -2.32, "asymmetry": 0.93, "isotope": "17O", "quadrupole_coupling_size_MHz": 1.44, "highest_NQR_line_MHz": 0.385}, "O4": {"Vzz_1e21_V_per_m2": -2.69, "asymmetry": 0.48, "isotope": "17O", "quadrupole_coupling_size_MHz": 1.66, "highest_NQR_line_MHz": 0.479}, "O5": {"Vzz_1e21_V_per_m2": -3.87, "asymmetry": 0.2, "isotope": "17O", "quadrupole_coupling_size_MHz": 2.4, "highest_NQR_line_MHz": 0.714}, "O6": {"Vzz_1e21_V_per_m2": 2.34, "asymmetry": 0.96, "isotope": "17O", "quadrupole_coupling_size_MHz": 1.45, "highest_NQR_line_MHz": 0.386}}}, "structure": {"cell": {"a": 5.09, "b": 5.098, "c": 5.462, "alpha": 89.73, "beta": 62.58, "gamma": 60.58}, "sites": [["Mn", "1a", 0, 0, 0], ["Ti", "1a", 0.9942, 0.5055, 0.5253], ["V", "1a", 0.5825, 0.707, 0.1324], ["V", "1a", 0.5826, 0.203, 0.6313], ["O", "1a", 0.0756, 0.5893, 0.8379], ["O", "1a", 0.0921, 0.7953, 0.3506], ["O", "1a", 0.4466, 0.1263, 0.3555], ["O", "1a", 0.5, 0.9173, 0.8358], ["O", "1a", 0.7552, 0.329, 0.8288], ["O", "1a", 0.7656, 0.4395, 0.3548]], "relaxed_in": "r²SCAN+U (U = 1.7 eV on Mn, 1.4 eV on Ti and 1 eV on V)", "starting_structure": "a calculated one from the Alexandria database"}, "ground_state": {"method": "r²SCAN+U", "program": "dft", "energy_above_hull_meV_per_atom": 29, "magnetic_order": "ferrimagnetic"}, "notes_on_the_results": {"notes": ["By Löwdin's projections, V1's d orbitals hold 3.27 electrons, and dxy + dx²−y² − (dxz + dyz)/2 − dz² is −0.59, with z along the axis of Vzz; V2's d orbitals hold 3.29 electrons, and dxy + dx²−y² − (dxz + dyz)/2 − dz² is −0.65, with z along the axis of Vzz. These counts move charge from anions to cations, so they compare only between sites with like neighbours, and to about 0.03 electron. A positive imbalance makes Vzz more positive, but uneven p orbitals, which aren't counted, often outweigh it.", "Where the asymmetry is near 1, Vzz's sign and axis say little.", "The remaining notes are on the crystal's structure and ground state.", "The crystal's relaxation began in space group R3 with 10 atoms in the primitive cell, and didn't keep that symmetry.", "The electrons with a U may settle in several states, and this is the lowest that a search found in this cell."]}, "run_times": {"this_property": ["r²SCAN+U single point with electric field gradients (10 atoms, 432 k-points, spin-polarised): 58 s on 16 vCPUs (AMD EPYC).", "r²SCAN+U single point (10 atoms, 432 k-points, spin-polarised): 78 s on 16 vCPUs (AMD EPYC).", "Together these used 36 vCPU-minutes."]}}